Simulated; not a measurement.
{"formula": "Ca2Ni4GeSi", "space_group": "P-3m1", "property": "Bader charges", "method": {"name": "r²SCAN, with Bader's analysis of the density", "program": "our DFT code", "known_error": "In our tests on over 100 crystals, our DFT code's and VASP's mean charges of an element differed by 0.01 e in the median, and by about 0.3 e at most, in perchlorates, where our DFT code's match a calculation with all the electrons."}, "notes": ["Sites are numbered by element in the order of the structure's list, and are given only where an element's atoms differ by 0.05 e or more.", "A Bader charge is not an oxidation state: in a salt it's usually smaller, and in an alloy it also counts how the atoms share the space.", "Our own script averages the atoms' charges, and gives any maximum of the density on a bond between two like atoms of a non-metal or metalloid to those atoms.", "Electrons between the atoms, as in an electride, count as an atom's unless the density has a maximum there."], "structure": {"cell": {"a": 4.01, "c": 9.806}, "sites": [["Ca", "2d", "1/3", "2/3", 0.2516], ["Ni", "2d", "1/3", "2/3", 0.5371], ["Ni", "2d", "1/3", "2/3", 0.9614], ["Ge", "1a", 0, 0, 0], ["Si", "1b", 0, 0, 0.5]], "relaxed_in": "r²SCAN", "starting_structure": "a calculated one from the Open Quantum Materials Database"}, "values": {"mean_charges_e": {"Ca": 1.4, "Ni": -0.56, "Ge": -0.38, "Si": -0.18}, "charges_of_unlike_sites_e": {"Ni1": -0.62, "Ni2": -0.5}, "mean_basin_volumes_Å3": {"Ca": 14.4, "Ni": 16.9, "Ge": 20.6, "Si": 19.6}}, "ground_state": {"method": "r²SCAN", "program": "our DFT code", "energy_above_hull_meV_per_atom": 14, "magnetic_order": "none"}, "run_times": {"this_property": ["Our DFT code, r²SCAN single point with Bader charges (8 atoms, 576 k-points): 18 s on 4 vCPUs (AMD EPYC)."]}}